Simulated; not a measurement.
{"material": "amorphous SiO₂/largely crystalline HfO₂ with an oxide layer of 50% In and 50% Sr", "family": "dipole layers between amorphous silica and largely crystalline hafnia", "design": {"dopant": "Sr", "codopant": "In", "share": 50}, "added_cations_1e14_per_cm2": {"In": 3.63, "Sr": 3.63}, "method": "Learned potentials made this structure. NEP89 quenched the two films, and PET-MAD relaxed them, and then, with every mass set to 25 u, melted the middle of the stack at 5000 K, held it at 3200 K for 4.5 ps, cooled it to 1400 K in 9 ps and then to 100 K, and relaxed it. r²SCAN at 500 eV (PAW, Γ point, dipole correction) then relaxed it for up to 12 steps, towards 0.12 eV/Å. Atoms tagged 0 stayed where the potentials put them, and those tagged 2 moved as one body. The undoped stacks' and crystalline oxides' values were calculated beforehand in the DFT code, with the same PAW files. A threshold shift is the vacuum step of a blank, which is the same stack with a layer of HfO₂, less this stack's.", "check_against_measurements": "This method missed its check: for six elements, differences between mean shifts were 0.32 V off, where 0.25 was allowed and predicting no change gives 0.44. That supports a large change's direction, and not its size. The other quantities are unchecked. No measured shift was compared for In. Measured with Sr alone, in other stacks: the most negative of five caps of unknown dose (Kirsch et al., Applied Physics Letters, 2008), whose shifts were 0.25 to 0.6 V in size (Sivasubramani et al., VLSI Symposium 2007).", "limits": "There is no silicon channel, gate metal or fixed charge, and the layer was put at the interface by hand. The potentials have no explicit long-range electrostatics. PET-MAD's energies favour large dipoles more than r²SCAN's do, so it probably exaggerates differences between layers. The slab's free faces can set its gap. The melt's height is fixed by an assumed volume for each oxide, which the added thickness mostly repeats.", "note": "This is one small glass. Its step scatters from glass to glass by 0.6 to 1.2 V, depending on the layer, so only the mean of many is a prediction. A state's shares are as the DFT code divides it among the atoms, and another division would give other shares.", "zero_of_the_shifts": "The blank only adds HfO₂ to HfO₂, which should shift nothing, yet its vacuum step lies 0.26 ± 0.05 V from that of the stack with no layer, for an unknown cause. So the zero of these shifts is unsure by about that much, and those from the blank were mostly more negative than the measured ones.", "threshold_shift_of_all_cells_V": {"mean": -0.814, "standard_error": 0.07, "cells": 127, "mean_from_the_stack_with_no_layer": -0.549}, "r2SCAN": {"vacuum_step_hafnia_less_silica_eV": -1.859, "slab_gap_eV": 3.12, "highest_filled_state_shares": {"O": 0.95, "Si": 0.0, "Hf": 0.0, "Sr": 0.0, "In": 0.04}, "lowest_empty_state_shares": {"O": 0.56, "Si": 0.01, "Hf": 0.16, "Sr": 0.06, "In": 0.21}, "threshold_shift_V": 0.63, "largest_force_left_eV_per_angstrom": 1.98, "dopants": {"In": {"effective_coordination_number": 4.72, "oxygen_bond_angstrom": 2.135, "share_of_its_oxygens_on_Si": 0.18, "share_of_its_oxygens_on_Hf": 0.71}, "Sr": {"effective_coordination_number": 5.2, "oxygen_bond_angstrom": 2.538, "share_of_its_oxygens_on_Si": 0.4, "share_of_its_oxygens_on_Hf": 0.65}}, "Si_O_Si_bridges": 45, "oxygens_on_one_Si": 6, "O_O_bonds": 0}, "structure_from_the_learned_potentials": {"cell_angstrom": [10.5, 10.5, 29.0], "elements": "O Si O O Si Si O O O O O Si O Si O Si O O Si O O O O Si Si O Si O Si O Si O O O Si Si O O Si O O O Si O Si O Si Si Si O O O Si Si O O O Si O O O O O O O Si O O O O O O O O O Hf Hf O O O O O O O O Hf O O O O O O O Hf O O O O O O Hf Hf O O O O Hf O Hf Hf O O O Hf Hf O O O O Hf O O O Hf O Hf O O O Hf Hf Hf O Hf O Hf O Hf Hf Hf Hf O O Hf Sr In O Sr O O In In Sr O O O O O O Sr In O", "tags": "100000110010011000101101101111001010101110010001001100001110001000001010212211122222122112221212211112211111122111121221112122222222221111221111111111111111111111", "positions_angstrom": [[8.425, 9.295, 9.618], [5.124, 1.172, 6.211], [5.323, 3.706, 8.549], [8.865, 1.651, 5.914], [7.66, 2.62, 6.433], [10.136, 1.412, 6.884], [7.873, 1.049, 12.364], [3.748, 0.668, 10.295], [8.237, 4.099, 6.18], [4.528, 6.225, 8.555], [1.472, 8.54, 12.94], [8.641, 9.618, 8.041], [7.549, 8.554, 5.189], [3.653, 1.257, 11.813], [3.094, 2.786, 11.913], [0.167, 6.698, 8.575], [8.772, 8.165, 7.339], [3.753, 8.69, 9.016], [2.921, 10.041, 9.427], [9.89, 0.076, 7.762], [9.769, 4.276, 10.098], [5.697, 4.587, 16.661], [0.75, 8.021, 7.779], [1.205, 8.658, 14.597], [1.354, 9.86, 12.027], [2.434, 0.303, 8.075], [7.269, 8.591, 10.574], [7.781, 7.672, 11.751], [2.279, 3.689, 10.842], [3.336, 4.446, 9.944], [5.025, 7.752, 8.6], [9.002, 6.321, 5.371], [6.322, 1.848, 10.263], [10.246, 2.674, 7.913], [9.476, 1.392, 12.007], [6.013, 2.256, 8.746], [10.352, 10.491, 12.159], [3.163, 4.462, 7.152], [10.282, 2.843, 9.544], [1.36, 4.807, 11.599], [6.362, 9.824, 11.127], [3.552, 1.296, 5.831], [1.809, 5.321, 6.85], [2.572, 0.351, 12.618], [9.44, 5.14, 6.399], [1.423, 5.681, 8.402], [2.34, 0.419, 6.465], [10.369, 5.412, 11.111], [8.935, 7.883, 5.73], [7.305, 10.165, 7.316], [1.711, 9.621, 10.445], [9.993, 2.405, 13.099], [4.047, 4.688, 8.544], [1.264, 8.144, 6.23], [5.156, 1.198, 7.849], [0.493, 4.634, 6.129], [6.246, 7.774, 9.625], [6.474, 0.864, 11.54], [9.479, 1.733, 10.402], [9.471, 5.82, 7.876], [0.996, 1.225, 6.059], [10.416, 8.448, 5.326], [9.647, 5.55, 12.52], [2.024, 6.709, 5.983], [6.22, 2.295, 5.721], [6.49, 9.203, 6.268], [7.465, 2.416, 8.037], [5.609, 8.139, 7.124], [10.432, 6.774, 10.183], [2.268, 9.375, 5.942], [1.357, 2.709, 9.952], [5.518, 10.246, 5.534], [4.426, 5.059, 23.761], [4.506, 2.479, 15.012], [6.911, 10.308, 21.993], [8.386, 3.308, 23.38], [9.483, 6.769, 19.647], [2.905, 1.43, 19.787], [3.077, 9.938, 17.9], [1.661, 3.305, 21.994], [4.429, 8.557, 23.757], [6.908, 3.309, 21.997], [9.633, 3.317, 21.793], [4.429, 1.558, 23.758], [0.3, 7.017, 18.06], [5.796, 5.059, 22.288], [4.386, 10.31, 21.8], [7.713, 3.234, 18.494], [10.246, 8.009, 14.826], [1.661, 6.805, 21.996], [1.986, 1.553, 23.808], [9.681, 1.56, 23.746], [8.035, 8.881, 16.594], [0.548, 5.056, 22.279], [2.532, 8.138, 15.38], [7.24, 8.56, 23.808], [1.986, 5.053, 23.809], [5.547, 1.491, 20.176], [2.867, 4.009, 18.532], [7.278, 6.545, 14.938], [3.754, 3.42, 16.558], [0.551, 8.554, 22.277], [4.382, 6.81, 21.802], [5.309, 5.034, 19.909], [8.105, 0.344, 18.66], [2.871, 6.756, 18.238], [6.753, 1.536, 17.81], [5.686, 10.212, 17.966], [7.047, 8.682, 18.236], [0.551, 1.554, 22.276], [7.242, 1.557, 23.807], [8.373, 8.506, 19.749], [10.424, 1.618, 20.101], [9.631, 10.195, 19.703], [4.122, 3.029, 19.736], [1.986, 8.556, 23.808], [5.58, 8.612, 20.119], [6.91, 6.808, 21.998], [1.664, 10.306, 21.991], [1.254, 5.209, 17.562], [3.059, 8.603, 20.042], [0.216, 3.433, 18.115], [9.679, 5.061, 23.753], [9.467, 3.529, 19.674], [9.681, 8.557, 23.748], [8.387, 6.806, 23.381], [4.381, 3.314, 21.802], [9.634, 6.809, 21.792], [7.239, 5.058, 23.811], [3.132, 3.304, 23.386], [8.387, 10.307, 23.378], [5.798, 1.558, 22.286], [9.637, 10.309, 21.792], [3.133, 10.304, 23.384], [0.382, 8.506, 20.162], [6.755, 5.125, 18.36], [8.211, 5.16, 19.977], [4.316, 7.003, 19.655], [3.133, 6.804, 23.386], [5.799, 8.559, 22.286], [4.275, 10.298, 19.548], [10.348, 5.268, 16.126], [0.286, 5.117, 20.094], [1.742, 8.543, 18.505], [3.282, 0.218, 15.46], [7.666, 6.05, 13.0], [2.282, 2.085, 16.55], [4.426, 6.74, 15.924], [4.924, 2.446, 17.97], [2.598, 4.98, 15.997], [8.996, 6.927, 16.018], [6.418, 3.263, 14.775], [0.656, 4.205, 14.12], [5.648, 7.053, 18.092], [7.287, 1.729, 15.927], [0.442, 10.208, 18.188], [6.675, 4.261, 13.092], [1.011, 10.23, 14.963], [8.133, 6.564, 17.969], [9.131, 10.42, 15.004], [1.381, 1.624, 18.311], [5.148, 1.17, 12.467]]}, "structure_after_r2SCAN": {"cell_angstrom": [10.5, 10.5, 29.0], "elements": "O Si O O Si Si O O O O O Si O Si O Si O O Si O O O O Si Si O Si O Si O Si O O O Si Si O O Si O O O Si O Si O Si Si Si O O O Si Si O O O Si O O O O O O O Si O O O O O O O O O Hf Hf O O O O O O O O Hf O O O O O O O Hf O O O O O O Hf Hf O O O O Hf O Hf Hf O O O Hf Hf O O O O Hf O O O Hf O Hf O O O Hf Hf Hf O Hf O Hf O Hf Hf Hf Hf O O Hf Sr In O Sr O O In In Sr O O O O O O Sr In O", "tags": "100000110010011000101101101111001010101110010001001100001110001000001010212211122222122112221212211112211111122111121221112122222222221111221111111111111111111111", "positions_angstrom": [[8.397, 9.346, 9.616], [5.124, 1.172, 6.211], [5.323, 3.706, 8.549], [8.865, 1.651, 5.914], [7.66, 2.62, 6.433], [10.136, 1.412, 6.884], [7.797, 0.959, 12.334], [3.707, 0.687, 10.259], [8.237, 4.099, 6.18], [4.528, 6.225, 8.555], [1.283, 8.738, 13.111], [8.641, 9.618, 8.041], [7.549, 8.554, 5.189], [3.615, 1.288, 11.758], [3.066, 2.802, 11.879], [0.167, 6.698, 8.575], [8.772, 8.165, 7.339], [3.753, 8.69, 9.016], [2.913, 10.026, 9.417], [9.89, 0.076, 7.762], [9.742, 4.322, 10.031], [5.042, 5.195, 16.452], [0.75, 8.021, 7.779], [0.62, 9.199, 14.585], [1.287, 9.923, 11.983], [2.434, 0.303, 8.075], [7.224, 8.661, 10.54], [7.784, 7.832, 11.764], [2.224, 3.693, 10.831], [3.27, 4.43, 9.904], [5.025, 7.752, 8.6], [9.002, 6.321, 5.371], [6.27, 1.866, 10.272], [10.246, 2.674, 7.913], [9.356, 1.406, 11.923], [6.013, 2.256, 8.746], [10.321, 10.579, 11.927], [3.163, 4.462, 7.152], [10.215, 2.857, 9.532], [1.306, 4.823, 11.582], [6.234, 9.849, 11.039], [3.552, 1.296, 5.831], [1.809, 5.321, 6.85], [2.528, 0.384, 12.568], [9.44, 5.14, 6.399], [1.423, 5.681, 8.402], [2.34, 0.419, 6.465], [10.34, 5.43, 11.06], [8.935, 7.883, 5.73], [7.305, 10.165, 7.316], [1.748, 9.538, 10.46], [9.778, 2.45, 13.022], [4.047, 4.688, 8.544], [1.264, 8.144, 6.23], [5.156, 1.198, 7.849], [0.493, 4.634, 6.129], [6.254, 7.753, 9.62], [6.386, 0.865, 11.533], [9.296, 1.807, 10.334], [9.471, 5.82, 7.876], [0.996, 1.225, 6.059], [10.416, 8.448, 5.326], [9.531, 5.588, 12.415], [2.024, 6.709, 5.983], [6.22, 2.295, 5.721], [6.49, 9.203, 6.268], [7.465, 2.416, 8.037], [5.609, 8.139, 7.124], [10.429, 6.812, 10.171], [2.268, 9.375, 5.942], [1.263, 2.682, 10.016], [5.518, 10.246, 5.534], [3.871, 5.633, 23.306], [4.123, 3.192, 14.628], [6.355, 10.882, 21.538], [7.83, 3.882, 22.925], [8.935, 7.358, 19.206], [2.337, 2.049, 19.454], [2.368, 10.782, 17.51], [1.106, 3.879, 21.539], [3.873, 9.131, 23.302], [6.352, 3.883, 21.543], [9.078, 3.891, 21.338], [3.874, 2.132, 23.303], [-0.291, 7.585, 17.621], [5.24, 5.633, 21.833], [3.831, 10.884, 21.346], [7.127, 3.772, 18.162], [9.593, 8.699, 14.677], [1.106, 7.379, 21.542], [1.431, 2.127, 23.353], [9.125, 2.134, 23.291], [7.162, 9.16, 15.941], [-0.008, 5.63, 21.824], [1.643, 8.703, 15.777], [6.685, 9.133, 23.354], [1.43, 5.627, 23.354], [5.044, 2.07, 19.713], [2.325, 4.558, 18.122], [7.029, 5.943, 14.61], [3.239, 4.017, 16.153], [-0.005, 9.128, 21.822], [3.827, 7.384, 21.347], [4.772, 5.613, 19.54], [7.551, 0.765, 17.998], [2.265, 7.224, 17.961], [6.168, 2.107, 17.433], [5.05, 10.745, 17.491], [6.451, 9.24, 17.748], [-0.004, 2.128, 21.822], [6.686, 2.131, 23.353], [7.807, 9.068, 19.268], [9.837, 2.14, 19.64], [9.067, 10.726, 19.217], [3.57, 3.594, 19.302], [1.431, 9.13, 23.353], [5.031, 9.205, 19.688], [6.354, 7.382, 21.543], [1.108, 10.88, 21.536], [0.721, 5.761, 17.257], [2.526, 9.236, 19.437], [-0.316, 3.916, 17.693], [9.124, 5.634, 23.299], [8.942, 4.067, 19.231], [9.126, 9.131, 23.294], [7.831, 7.38, 22.926], [3.826, 3.888, 21.348], [9.078, 7.383, 21.337], [6.684, 5.632, 23.356], [2.576, 3.878, 22.932], [7.832, 10.881, 22.923], [5.243, 2.132, 21.831], [9.081, 10.883, 21.337], [2.578, 10.878, 22.929], [-0.173, 9.105, 19.692], [6.227, 5.704, 18.038], [7.697, 5.726, 19.584], [3.755, 7.595, 19.257], [2.578, 7.378, 22.932], [5.244, 9.133, 21.831], [3.696, 10.919, 19.097], [9.895, 5.739, 15.77], [-0.233, 5.675, 19.6], [1.191, 9.107, 17.872], [2.881, 0.908, 15.131], [7.461, 5.963, 12.505], [1.674, 2.763, 15.995], [3.671, 7.307, 15.694], [4.252, 2.85, 17.528], [2.09, 5.599, 15.649], [8.441, 7.26, 15.574], [6.048, 4.137, 14.537], [0.34, 4.245, 14.104], [5.063, 7.618, 17.697], [6.796, 2.447, 15.626], [-0.225, 10.72, 17.623], [6.316, 4.316, 12.481], [0.598, 10.787, 14.692], [7.584, 7.108, 17.554], [8.633, 11.04, 15.053], [0.892, 2.116, 17.817], [5.071, 1.15, 12.471]]}, "run_times": ["melt and quench of 2 cells with the learned potential PET-MAD, 64 runs (162 atoms): 3,182 to 5,678 s each on 4 vCPUs (AMD EPYC, Intel Xeon).", "r²SCAN relaxation, 128 runs (162 atoms): 132 to 921 s each on 16 vCPUs (AMD EPYC, Intel Xeon).", "HSE06 single point, 4 runs (162 atoms): 503 to 770 s each on 16 vCPUs (AMD EPYC)."]}